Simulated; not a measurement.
{"formula": "Ag2InAlTe4", "space_group": "I-4", "property": "self-trapping of a carrier as a small polaron", "of": {"carrier": "electron"}, "method": {"name": "r²SCAN+rVV10 supercell at one k-point, searched from several distortions in PBEsol, with the carrier's self-interaction avoided by taking its energy from an orbital of the distorted, neutral cell and its forces from a run with a twentieth of it, and corrected for the cell's size", "program": "VASP 6.6.1, with our DFT code for the permittivities, and pydefect 0.10.1 for the correction", "known_error": "In 34 cases in oxides and halides, of which only three were free holes, it agreed with measurement on whether a carrier traps itself."}, "notes": ["A starting distortion around a single atom was calculated for In, and for no other element.", "Only a few of the crystal's bonds and sites were distorted, so a trap elsewhere isn't ruled out.", "The values leave out spin–orbit coupling.", "The remaining notes are on the crystal's structure and ground state.", "r²SCAN+rVV10 puts Cu's and Ag's filled d levels too high, so such a compound's gap is typically 0.6 to 1.1 eV too narrow, and can close.", "With spin–orbit coupling a gap in r²SCAN+rVV10 is usually too narrow, so it needn't be nearer the real one than the gap without."], "structure": {"cell": {"a": 6.407, "c": 12.401}, "sites": [["Ag", "2a", 0, 0, 0], ["Ag", "2c", 0, 0.5, 0.25], ["In", "2b", 0, 0, 0.5], ["Al", "2d", 0, 0.5, 0.75], ["Te", "8g", 0.2374, 0.2584, 0.8693]], "relaxed_in": "r²SCAN+rVV10", "starting_structure": "a calculated one, made by putting other elements into a structure from the Materials Project or the Crystallography Open Database and relaxing it with the learned potential PET-OMat"}, "values": {"trapping_energy_eV": 0.0}, "ground_state": {"method": "r²SCAN+rVV10", "program": "our DFT code", "energy_above_hull_meV_per_atom": 0, "magnetic_order": "none"}, "notes_on_the_results": {"notes": ["The supercell has 48 atoms, and its images lie 11.9 Å apart. In that cell, at one mean-value k-point, away from Γ, VASP relaxed one starting distortion with PBEsol, and then with r²SCAN+rVV10 the lowest that stayed localised. In r²SCAN+rVV10, at that k-point, the undistorted cell's lowest empty orbital is 54% on Te, 36% on In and 8% on Ag, counting only what lies within spheres about the atoms, which would miss much of it if it is s-like.", "No self-trapped electron was found. Held on a single In (one with 4 Te neighbours), it costs 0.50 eV more than a free electron at the conduction-band bottom, and is on the verge of spreading out. So the trapping energy is given as 0. A large polaron, wider than the cell, isn't ruled out."]}, "run_times": {"this_property": ["Our DFT code, r²SCAN single point, 2 runs (8 atoms): 15 s (36 k-points) and 30 s (144 k-points) on 4 vCPUs (Intel Xeon).", "Our DFT code, r²SCAN single point with band energies, 2 runs (8 atoms, 36 k-points): 8 s (bands at 3 k-points) and 37 s (bands at 49 k-points) on 4 vCPUs.", "Our DFT code, r²SCAN DFPT Γ-point phonons, permittivity and Born charges with their ground state (8 atoms, 5×5×5 k-mesh, 7×7×7 k-mesh for the density and further k-points of its own for the field's response): 2.3 min on 16 vCPUs (AMD EPYC).", "pydefect, finite-size charge corrections, 2 runs: 3 s each on 4 vCPUs."]}}